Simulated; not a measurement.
{"formula": "FeNi12Zn3", "space_group": "P4/mmm", "property": "relaxed structure and formation energy", "method": {"name": "r²SCAN", "program": "dft", "known_error": "On magnetic metals in our tests, it missed measured formation enthalpies by 0.08 eV per atom and volumes by 2% on average. Its competing phases and elements may have used any of our builds. Put on one zero, their energies agreed within 0.13 meV per atom in nine of ten, but about one magnetic run in fifty ended in another state."}, "notes": ["A learned potential took the relaxation's first steps, and DFT finished it. No distortion of lower symmetry was looked for, except any that an order of spins or orbitals brings, so the crystal may be unstable against one.", "The hull is built from a list of measured and predicted phases of these elements, in the same method. Most of those were relaxed by a learned potential and then loosely by DFT, which in a few left the potential's cell as it was.", "In our tests the cohesive energies of 22 transition metals missed by 0.4 eV per atom on average, and a compound carries its elements' errors in proportion.", "The states at the Fermi level are averaged over about 0.1 eV.", "A label such as Ni1 counts that element's sites, in the structure's order.", "The formation energy is relative to ferromagnetic bcc Fe, ferromagnetic fcc Ni and hcp Zn.", "Our list of phases has no other structure of this formula, so none was compared.", "r²SCAN puts the magnetic metals Cr, Fe and Co too low in energy beside many of their compounds, so one that has been made can seem unstable, most of all where that element is among its competing phases. In our tests, the formation energies of CoSb, Co₂P, Zr₂Co, HfCo₂, FeGe, FeSi and Cr₃Si lay about 0.1 to 0.2 eV per atom above measured ones, but those of Pt's alloys with Cr or Fe (CrPt₃, FePt, FePt₃ and Fe₃Pt) lay about as far below.", "r²SCAN can give a metal moments that are too large, or that the real one lacks, and can choose the wrong order."], "caution": "Some of these results are doubtful; see the notes after them.", "structure": {"cell": {"a": 3.53, "c": 14.08}, "sites": [["Fe", "1a", 0, 0, 0], ["Ni", "1c", 0.5, 0.5, 0], ["Ni", "1d", 0.5, 0.5, 0.5], ["Ni", "2h", 0.5, 0.5, 0.2489], ["Ni", "4i", 0, 0.5, 0.1224], ["Ni", "4i", 0, 0.5, 0.3745], ["Zn", "1b", 0, 0, 0.5], ["Zn", "2g", 0, 0, 0.2495]], "relaxed_in": "r²SCAN", "before_relaxation": {"source": "a calculated one from the Alexandria database", "space_group": "P4/mmm", "cell": {"a": 3.572, "c": 14.226}, "sites": [["Fe", "1a", 0, 0, 0], ["Ni", "1c", 0.5, 0.5, 0], ["Ni", "1d", 0.5, 0.5, 0.5], ["Ni", "2h", 0.5, 0.5, 0.2482], ["Ni", "4i", 0, 0.5, 0.1213], ["Ni", "4i", 0, 0.5, 0.3743], ["Zn", "1b", 0, 0, 0.5], ["Zn", "2g", 0, 0, 0.249]]}}, "values": {"formation_energy_eV_per_atom": -0.115, "energy_above_hull_meV_per_atom": 14, "cohesive_energy_eV_per_atom": 4.17, "band_gap_eV": 0.0, "states_at_fermi_level_per_eV_per_atom": 0.64, "unenhanced_sommerfeld_coefficient_mJ_per_K2_per_mol_of_atoms": 1.52, "density_g_per_cm3": 9.05, "volume_Å3_per_atom": 10.97, "magnetic_order": "ferromagnetic", "kind_of_order_is_decided_in_this_method": false, "net_moment_μB_per_formula_unit": 9.35, "dimensions_of_bonding": 3, "is_polar": false, "nearest_neighbours_Å": {"Fe–Ni": 2.47, "Ni–Ni": 2.47, "Ni–Zn": 2.49}, "neighbours": {"Fe": "12 Ni (8 at 2.47 and 4 at 2.50 Å) [cuboctahedron]", "Ni1": "8 Ni at 2.47 Å and 4 Fe at 2.50 Å [cuboctahedron]", "Ni2, Ni3 and Ni5": "4 Zn at 2.49 to 2.50 Å and 8 Ni at 2.50 to 2.51 Å [cuboctahedron]", "Ni4": "2 Fe at 2.47 Å, 8 Ni (2 at 2.47, 4 at 2.50 and 2 at 2.51 Å) and 2 Zn at 2.51 Å [cuboctahedron]", "Zn1 and Zn2": "12 Ni at 2.49 to 2.51 Å [cuboctahedron]"}, "shortest_distances_of_other_pairs_Å": {"Fe–Zn": 3.51, "Zn–Zn": 3.53, "Fe–Fe": 3.53}, "lowest_mixture_of_other_formulas": [{"formula": "Fe2Ni9Zn", "space_group": "P4/mmm", "share_of_atoms": 0.375, "formation_energy_eV_per_atom": -0.133, "structure_is_from": "Alexandria"}, {"formula": "NiZn", "space_group": "P4/mmm", "share_of_atoms": 0.312, "formation_energy_eV_per_atom": -0.254, "structure_is_from": "the Materials Project"}, {"formula": "Ni", "share_of_atoms": 0.312}], "energy_above_that_mixture_meV_per_atom": 14}, "notes_on_the_results": {"notes": ["The relaxed crystal is itself among the listed phases, one from Alexandria.", "The magnetic order is undecided, since the lowest states are too close to rank with confidence."]}, "run_times": {"relaxation_and_ground_state": ["The learned potential PET-OMat, first guess at the structure, which DFT may not use (16 atoms): 11 s on 4 vCPUs (AMD EPYC).", "r²SCAN single point, 6 runs (16 atoms): from 19 s (196 k-points, light settings) to 69 s (196 k-points, spin-polarised, light settings) on 4 vCPUs (Intel Xeon), summing to 4.2 min.", "r²SCAN single point, 11 runs (spin-polarised): from 13 s (32 atoms, 98 k-points, light settings) to 6.4 min (64 atoms, 98 k-points, light settings) on 16 vCPUs, summing to 19 min.", "r²SCAN relaxation, 4 runs (spin-polarised): from 23 s (16 atoms, 256 k-points, 5 steps) to 3.7 min (64 atoms, 121 k-points, 4 steps) on 16 vCPUs, summing to 8.5 min.", "r²SCAN single point with band energies (16 atoms, 1,176 k-points, bands at 141 k-points, spin-polarised): 96 s on 16 vCPUs (Intel Xeon).", "Together these used 8.0 vCPU-hours."]}}